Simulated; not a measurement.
{"formula": "CsGd2F7", "space_group": "Cmmm", "property": "effective masses", "method": {"name": "r²SCAN without spin–orbit coupling or phonons, as the bare bands' conductivity masses, averaged over each edge's carriers at 300 K", "program": "The DFT code and BoltzTraP2 26.3.1"}, "notes": ["A carrier's mass is the harmonic mean over directions.", "The distance to the next band is the least at one k-point, among the states within 0.1 eV of the edge.", "Spin–orbit coupling on its heavy atoms can change the masses markedly.", "The moments are held in their order, which a real crystal may have lost at 300 K. Another order, even of nearly the same energy, can halve or double a heavy mass.", "Values are capped at 50 mₑ. A heavier mass is only rough, and the interpolation's noise can make it far too light.", "The remaining notes are on the crystal's structure and ground state.", "The gap of a halide in r²SCAN is typically 25 to 35% too narrow, by our tests.", "r²SCAN can choose the wrong magnetic order, or give one to a crystal that really has none."], "caution": "Some of these results are doubtful; see the notes after them.", "structure": {"cell": {"a": 7.139, "b": 11.686, "c": 4.47}, "sites": [["Cs", "2a", 0, 0, 0], ["Gd", "4j", 0, 0.3077, 0.5], ["F", "2c", 0.5, 0, 0.5], ["F", "4i", 0, 0.2949, 0], ["F", "8q", 0.1889, 0.1475, 0.5]], "relaxed_in": "r²SCAN", "starting_structure": "a calculated one, made by putting other elements into a structure from the Materials Project or the Crystallography Open Database and relaxing it with the learned potential PET-OMat"}, "values": {"electron_mass_mₑ": "over 50", "electron_masses_by_direction_mₑ": {"along a": "over 50", "along c": "over 50", "along b": "over 50"}, "electron_density_of_states_mass_mₑ": 42, "effective_density_of_conduction_states_at_300_K_per_cm3": 6.8e+21, "distance_to_the_next_conduction_band_of_its_spin_eV": 0.0, "hole_mass_mₑ": 11, "hole_masses_by_direction_mₑ": {"along a": 3.7, "along c": "over 50", "along b": "over 50"}, "hole_density_of_states_mass_mₑ": 21, "effective_density_of_valence_states_at_300_K_per_cm3": 2.4e+21, "distance_to_the_next_valence_band_of_its_spin_eV": 0.0}, "ground_state": {"method": "r²SCAN", "program": "dft", "energy_above_hull_meV_per_atom": 27, "magnetic_order": "antiferromagnetic", "kind_of_order_is_decided_in_this_method": false}, "notes_on_the_results": {"notes": ["Electrons: 73 mₑ along a, over 5700 along c and over 5700 along b, with a harmonic mean of 210. Their density-of-states mass, with all bands and valleys, is 41.9 mₑ. At the edge's own wavevector, the next band of its spin lies 0.02 eV higher. Among the states within 0.1 eV of the edge, that vertical distance falls to zero.", "Holes: 3.70 mₑ along a, over 280 along c and over 280 along b, with a harmonic mean of 10.8. Their density-of-states mass, with all bands and valleys, is 20.9 mₑ. At the edge's own wavevector, the next band of its spin lies 0.01 eV lower. Among the states within 0.1 eV of the edge, that vertical distance falls to zero.", "The conduction bottom is probably gadolinium's empty 4f level, as it chiefly was in 161 of the 162 similar crystals with such heavy electrons whose edges we analysed. The electrons' masses then depend strongly on where that level falls, and in one repeat a second code's was nearly three times as heavy.", "The magnetic cell is twice as large as the crystal's primitive cell. That folds the bands, so the next band can be the same one, brought from another wavevector.", "The remaining notes are on the crystal's structure and ground state.", "The magnetic order is undecided, since the lowest states are too close to rank with confidence.", "The gap depends on the order: in r²SCAN and on the same k-points, another state, with a net moment of 14.0 μB per formula unit, has a gap that is 0.11 eV narrower."], "on_the_method": {"known_error": "We have no test on magnets or on bands as narrow as its electrons' and holes', whose masses depend strongly on the functional, and whose real carriers often hop as small polarons."}}, "run_times": {"this_property": ["r²SCAN single point with band energies, 7 runs (20 atoms, 128 k-points, spin-polarised): from 13 s (bands at 30 k-points) to 1.9 min (bands at 160 k-points) on 16 vCPUs, summing to 4.9 min.", "BoltzTraP2, band interpolation and Boltzmann transport (20 atoms, 54 bands, 177 irreducible k-points): 16 s on 4 vCPUs (AMD EPYC).", "Together these used 79 vCPU-minutes."]}}